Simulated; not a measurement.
{"what": "The least recoil energy that knocks O off a surface, as in sputtering and in the ion step of plasma atomic layer etching", "surface": "bare cubic TaN(100), then modified (added O: 4 in the cell, or 5.2 per nm²)", "kick": "It's given to the O atom, along the outward normal.", "series": "Other records change the material, its ending, the modifier, its coverage, the kicked atoms or the angle.", "method": "Born–Oppenheimer molecular dynamics in plane-wave PAW DFT, with r²SCAN in VASP, a cutoff of 400 eV and no dipole correction. It has a shifted 2×2 mesh, Gaussian smearing of 0.2 eV, whose free energy it follows, and the PAW files N, O and Ta_pv.", "search": "The kicked atoms are given one common velocity, and the rest start still, at 0 K. Velocity Verlet moves them on VASP's forces, with no thermostat and a time step that keeps each move under about 0.1 Å. As bonds stretch, the electrons are solved again from spin-polarised starts, and a lower state is taken. A trial near the threshold then goes back to about where that state became the lower. The energy that it still gains is added to the outward motion of the kicked atoms and their ligands. A trial ends once the leading atom has turned back, or has come clear, with whatever it carries, by 2.5 Å more than the covalent radii's sum and at least 4 Å, or by 0.8 Å less once it's over the whole slab and pulled by under 0.2 eV/Å. One that does neither in 1.6 ps or 700 steps, or that nears the slab's next image, counts as not leaving. One that is clear counts as leaving if it has energy to spare. That is its kinetic energy along the normal, less the binding that remains and the numerical drift of the total energy, of which a hot molecule, or one with atoms that weren't kicked, is charged only its rise's share. The binding comes from the slab and the fragment calculated apart, each neutral and as it stands. Kicks are tried until one that takes it off and one that doesn't lie within 6%. That assumes that a stronger kick never does less, which can fail where the atom runs into others or can take them with it. Where that seemed likely, a weaker kick was tried too.", "limits": "This is one site and one direction, and counts only the first flight. What leaves is taken to be neutral, and the electrons stay in their lowest state that was found. Their total spin is free to change, which a real flight may be too quick for, and would then cost more. There are no vibrations, which would spread the threshold, and no spin–orbit coupling, which would lower it for a heavy open-shell atom. It isn't the ion energy at which sputtering begins, since an ion passes on only part of its energy, and that has to be turned outwards.", "check_against_measurements": "Three thresholds in r²SCAN were checked against electron-beam damage. A threshold's largest part is the energy to free an atom, which was checked by 24 elements' cohesive energies, without zero-point or spin–orbit terms. In r²SCAN those are a mean of 0.36 eV (6%) off, and the differences between elements 0.51 eV (25%), of which 94% have the right sign. The three thresholds meet the marks that were set beforehand, and those differences miss theirs, of 20%. Neither check has a surface of this sort, so it's unchecked.", "slab": "Ta₃₂N₃₂O₄, over 77 Å². The slab was cut from the bulk crystal, with 4 atomic layers. The lowest 2 are held at the bulk's places. The modified layer is the lowest, in r²SCAN+rVV10 in our DFT code, of those that learned potentials proposed after 6,257 trial structures. A plasma leaves a layer that is less ordered, and often thicker. A search found a rearranged form of the unmodified surface that r²SCAN+rVV10 puts 0.93 eV a cell lower, which wasn't used. Its lattice is r²SCAN+rVV10's, from our DFT code. Its free atoms were relaxed in r²SCAN in VASP, to a largest force of 0.04 eV/Å.", "threshold_in_r²SCAN": {"eV": 8.62, "between_eV": [8.402, 8.864], "found": "where the spare energy vanishes, by interpolation", "the_O_leaves_just_above_it_as": "O", "ratio_to_the_frozen_removal_energy": 1.07}, "doubts": ["Some of these results are doubtful; see the notes after them."], "the_kicked_atoms": {"about": "In r²SCAN, before the kick. Bonds are judged by distance, up to 1.25 times the covalent radii's sum, but none is counted between a compound's cations, and only one for an H on a non-metal. Bader's charges scatter by about 0.1 e between like atoms.", "kicked_mass_Da": 16.0, "depth_of_the_O_under_the_highest_atom_Å": 0.0, "bonds_to_the_rest_Å": {"O–Ta": [1.9, 1.93]}, "Bader_charges_e": {"the_kicked_O": -1.15, "mean_of_the_atoms_that_hold_it": {"Ta": 2.16}}, "the_slab's_moment_μB": 2.78}, "frozen_removal_energy": {"about": "The energy to take the kicked atoms far away with every atom frozen, theirs and the slab's, as single points on the r²SCAN structure. The slab and the free atoms are each neutral, and each the lowest that a few starting spins led to. The other methods start from r²SCAN's electronic states, and only rVV10 has long-range dispersion. Nothing relaxes, so it's more than a desorption energy.", "eV": {"r²SCAN": 8.06, "r²SCAN+rVV10": 8.12, "PBEsol": 8.55, "RPBE": 7.58}, "the_methods": "agree that it costs energy", "spread_eV": 0.98, "spread_%_of_r²SCAN's": 12.1, "moments_in_r²SCAN_μB": {"free O": 2, "the slab that is left": 0.63}, "note": "The slab that is left has 0.8 μB in PBEsol and 1.1 μB in RPBE."}, "trials_in_r²SCAN": [{"kick_eV": 8.402, "outcome": "O comes clear, but would fall back", "after_fs": 100, "steps_calculated": 48, "highest_rise_Å": 3.38, "kinetic_energy_along_the_normal_eV": 0.1, "binding_that_remains_eV": 0.36, "spare_eV": -0.28, "drift_of_the_total_energy_%_of_the_kick": 0.4}, {"kick_eV": 8.864, "outcome": "O leaves", "after_fs": 70, "steps_calculated": 42, "highest_rise_Å": 3.39, "kinetic_energy_along_the_normal_eV": 0.65, "binding_that_remains_eV": 0.37, "spare_eV": 0.31, "gained_by_changes_of_spin_state_eV": 0.04, "drift_of_the_total_energy_%_of_the_kick": -0.3}, {"kick_eV": 11.58, "outcome": "O leaves", "after_fs": 42, "steps_calculated": 38, "highest_rise_Å": 3.37, "kinetic_energy_along_the_normal_eV": 3.52, "binding_that_remains_eV": 0.41, "spare_eV": 3.17, "drift_of_the_total_energy_%_of_the_kick": -0.5}], "the_slowest_flight_that_left": {"about": "In r²SCAN, after the kick of 8.864 eV. The rise, the kinetic energy and the pull are along the normal, for the centre of mass of the kicked atoms with any ligands that hung on them, less any that have broken away. Their moment is that within the PAW spheres, which hold only part of it.", "columns": ["fs", "rise_Å", "kinetic_energy_eV", "the_cell's_potential_energy_eV", "pull_back_eV_per_Å", "moment_μB"], "rows": [[5.39, 0.54, 7.05, 1.81, 5.39, 0.01], [11.87, 1.06, 4.17, 4.57, 5.07, 0.35], [20.43, 1.59, 2.47, 6.09, 2.16, 0.92], [29.12, 2.01, 1.66, 6.79, 1.55, 1.07], [41.64, 2.52, 1.08, 7.32, 0.82, 1.22], [58.81, 3.08, 0.76, 7.62, 0.32, 1.3]], "hardest_pull_eV_per_Å": 5.58, "at_a_rise_of_Å": 0.8, "as_O_comes_clear": {"angle_from_the_normal_deg": 28, "kinetic_energy_of_its_sideways_motion_eV": 0.19, "kinetic_energy_of_the_slab_eV": 0.27, "largest_move_of_an_atom_of_the_slab_Å": 0.19}}, "least_energy_of_a_particle_that_could_give_the_kick": {"about": "By the kinematics of one elastic head-on collision, from the r²SCAN threshold. They hold only for one direct hit from behind the atom, as by an electron that has crossed a thin foil, and aren't thresholds for a plasma's ions.", "an_ion_eV": {"He": 13.5, "Ne": 8.74, "Ar": 10.6, "Kr": 16.0, "Xe": 22.3}, "an_electron_keV": 59.4}, "tests_of_the_method": {"The frozen removal energy in r²SCAN on a shifted 4×4 mesh": {"eV": 8.06, "difference_eV": 0.0, "difference_%": 0.0}}, "structure": {"about": "In Å, with atoms counted from 0.", "cell": [[8.774, 0.0, 0.0], [0.0, 8.774, 0.0], [0.0, 0.0, 22.7]], "symbols": ["Ta", "Ta", "Ta", "Ta", "Ta", "Ta", "Ta", "Ta", "N", "N", "N", "N", "N", "N", "N", "N", "Ta", "Ta", "Ta", "Ta", "Ta", "Ta", "Ta", "Ta", "N", "N", "N", "N", "N", "N", "N", "N", "Ta", "Ta", "Ta", "Ta", "Ta", "Ta", "Ta", "Ta", "N", "N", "N", "N", "N", "N", "N", "N", "Ta", "Ta", "Ta", "Ta", "Ta", "Ta", "Ta", "Ta", "N", "N", "N", "N", "N", "N", "N", "N", "O", "O", "O", "O"], "positions": [[2.194, 4.387, 2.0], [4.387, 6.581, 2.0], [2.194, 0.0, 2.0], [4.387, 2.194, 2.0], [6.581, 4.387, 2.0], [0.0, 6.581, 2.0], [6.581, 0.0, 2.0], [0.0, 2.194, 2.0], [4.387, 4.387, 2.0], [6.581, 6.581, 2.0], [4.387, 0.0, 2.0], [6.581, 2.194, 2.0], [0.0, 4.387, 2.0], [2.194, 6.581, 2.0], [0.0, 0.0, 2.0], [2.194, 2.194, 2.0], [4.387, 4.387, 4.194], [6.581, 6.581, 4.194], [4.387, 0.0, 4.194], [6.581, 2.194, 4.194], [0.0, 4.387, 4.194], [2.194, 6.581, 4.194], [0.0, 0.0, 4.194], [2.194, 2.194, 4.194], [6.581, 4.387, 4.194], [0.0, 6.581, 4.194], [6.581, 0.0, 4.194], [0.0, 2.194, 4.194], [2.194, 4.387, 4.194], [4.387, 6.581, 4.194], [2.194, 0.0, 4.194], [4.387, 2.194, 4.194], [6.63, 4.342, 6.473], [-0.102, 6.769, 6.462], [6.686, -0.15, 6.545], [-0.065, 2.263, 6.453], [2.347, 4.286, 6.545], [4.455, 6.517, 6.693], [2.142, 0.054, 6.418], [4.203, 2.3, 6.461], [0.144, 4.534, 6.344], [2.216, 6.585, 6.428], [0.035, 0.131, 6.487], [2.067, 2.162, 6.487], [4.501, 4.427, 6.329], [6.545, 6.471, 6.328], [4.386, -0.018, 6.428], [6.438, 2.054, 6.344], [-0.154, 4.425, 8.358], [2.465, 6.482, 8.594], [-1.177, -1.199, 9.43], [1.107, 1.091, 9.588], [3.398, 3.376, 9.43], [5.232, 5.74, 9.879], [4.491, -0.266, 8.594], [6.548, 2.353, 8.357], [1.925, 4.426, 8.67], [3.841, 7.132, 9.96], [2.249, -0.051, 8.522], [4.466, 1.989, 8.564], [6.529, 4.445, 8.715], [0.21, 6.507, 8.564], [6.547, 0.274, 8.671], [-0.105, 2.303, 8.672], [4.462, 4.207, 10.766], [2.241, 2.261, 10.54], [6.765, 6.513, 10.766], [-0.062, 8.732, 10.539]], "held_atoms": [0, 1, 2, 3, 4, 5, 6, 7, 8, 9, 10, 11, 12, 13, 14, 15, 16, 17, 18, 19, 20, 21, 22, 23, 24, 25, 26, 27, 28, 29, 30, 31], "kicked_atoms": [66], "direction_of_the_kick": [0, 0, 1], "moves_of_over_0.2_Å_by_the_end_of_the_trial_at_8.864_eV": {"O 66": [-0.82, -0.06, 3.39]}}, "notes_on_the_results": {"doubts": ["r²SCAN gives this metal's slab magnetic moments, which the real one probably lacks."]}, "run_times": ["r²SCAN relaxation in VASP (68 atoms): 1,123 s on 32 vCPUs (AMD EPYC).", "single point in VASP (r²SCAN), 7 runs (67 to 68 atoms): 567 to 2,129 s each on 32 vCPUs (AMD EPYC).", "single points of a free atom or molecule in VASP, in several spin states (r²SCAN) (1 atoms): 37 s on 16 vCPUs (AMD EPYC).", "a leg of a r²SCAN trajectory in VASP, 12 runs (68 atoms): 3,064 to 10,010 s each on 32 vCPUs (AMD EPYC, Intel Xeon).", "single points in VASP (r²SCAN, r²SCAN+rVV10, PBEsol, RPBE), 2 runs (67 to 68 atoms): 973 to 1,120 s each on 32 vCPUs (AMD EPYC).", "single points of a free atom or molecule in VASP, in several spin states (r²SCAN, r²SCAN+rVV10, PBEsol, RPBE) (1 atoms): 45 s on 16 vCPUs (AMD EPYC).", "r²SCAN single point in VASP, with Bader's charges by critic2 (68 atoms): 371 s on 32 vCPUs (AMD EPYC)."]}